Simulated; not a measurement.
{"formula": "GaSb", "space_group": "F-43m", "property": "a dopant's or impurity's charge states, levels and formation energy", "of": {"defect": "Te on Sb's site"}, "series": ["Guests on Sb's site in GaSb (F-43m)", "Te on Sb's site in different crystals"], "results": {"r²SCAN+rVV10": {"method": {"name": "r²SCAN+rVV10 supercell at one k-point, searched from several starting structures in PBEsol, corrected for its size, and set against HSE06's band edges, with the energies of the states that are stable or nearly so from a larger supercell of 128 atoms at four k-points", "program": "VASP 6.6.1 for the supercells and the alignment of the band edges, and our DFT code for the host's permittivities, gap in HSE06 and competing phases, with our own scripts for the search, the relaxations and the size correction", "known_error": "As it's run here, 16 levels of single donors were 0.12 eV from measured ones on average, or 39% of their mean depth. It gave no value for 4 more, which may be the harder ones. The tests of the method as it's run here weren't blind: the calculation, and our rules for which values count, were refined after results on those cases had been seen, though nothing was fitted to them. With earlier builds and no larger supercell, a blind test missed our pass mark on 20 donors, whose depths were 0.15 eV from measured ones on average (75% of the mean depth). Formation energies were checked only for 8 interstitial 3d metals in Si, and were 0.43 eV (16%) from measured ones on average, and mostly too low.", "formation_energies": "They are VASP's, all lowered by 0.02 eV, which is our DFT code's difference from it on single points at a charge of +1, each with its own elements. That is because VASP's PAW files here are lighter."}, "values": {"host_band_gap_in_HSE06_eV": 0.88, "stable_charges": [1, 0], "transition_levels": [{"charges": "+1/0", "rests_on": "a hydrogen-like model with r²SCAN's band mass", "above_valence_band_eV": 0.88, "below_conduction_band_eV": 0.0, "kind": "shallow donor"}], "formation_energy_with_fermi_level_at_valence_band_top_eV": {"+1": 0.05, "0": 0.93}, "formation_energy_with_fermi_level_in_mid_gap_eV": 0.49, "growth_for_these_energies": {"favours_the_defect": "most", "chemical_potentials_from_elements_at_0_K_eV": {"Te": -0.83, "Sb": -0.42}, "in_equilibrium_with": ["solid GaTe from the Materials Project"]}}, "bader_charges": {"method": "Bader's partition of r²SCAN+rVV10's density in our DFT code, on VASP's structures and spins, in units of e. They are usually much smaller than formal charges.", "by_the_cell's_charge": {"+1": {"guest": -0.53, "atom_that_it_replaces": -0.37, "nearest_neighbours": [{"element": "Ga", "count": 4, "mean_charge": 0.44, "in_the_perfect_crystal": 0.37}]}}}, "second_code": {"method": "Our DFT code repeated the stable states in r²SCAN+rVV10 as single points on VASP's structures and spins, with its own PAW files and its own energies of the elements. It then searched each for a lower electronic state, with the spin free and the atoms held. The structures, the band edges, any change in a larger supercell and any hydrogen-like estimate are taken from the first calculation, so those aren't checked.", "formation_energy_from_the_elements_in_mid_gap": {"VASP_eV": 0.1, "dft_eV": 0.08}, "search_by_charge": {"+1": "It found no state more than 0.05 eV lower."}}}, "HSE06": {"method": {"name": "HSE06 supercell at one k-point, with the atoms relaxed from where r²SCAN+rVV10 left them after a search in PBEsol, and corrected for its size, with r²SCAN+rVV10's changes of energy in a larger supercell of 128 atoms at four k-points", "program": "Our DFT code, after the semilocal runs in VASP 6.6.1, with our own scripts for the search, the relaxations and the size correction", "known_error": "As it's run here, 19 levels of single donors were 0.10 eV from measured ones on average, or 32% of their mean depth. It gave no value for 1 more, which may be the harder ones. The tests of the method as it's run here weren't blind: the calculation, and our rules for which values count, were refined after results on those cases had been seen, though nothing was fitted to them. With an earlier build of VASP, no larger supercell and the atoms held, a blind test missed our pass mark on 20 donors, whose depths were 0.13 eV from measured ones on average (59% of the mean depth)."}, "values": {"host_band_gap_eV": 0.88, "stable_charges": [1, 0], "transition_levels": [{"charges": "+1/0", "rests_on": "a hydrogen-like model with r²SCAN's band mass", "above_valence_band_eV": 0.88, "below_conduction_band_eV": 0.0, "kind": "shallow donor"}]}}, "DD-RSH-CAM": {"method": {"name": "DD-RSH-CAM supercell at one k-point, with the atoms relaxed from where r²SCAN+rVV10 left them after a search in PBEsol, and corrected for its size, with r²SCAN+rVV10's changes of energy in a larger supercell of 128 atoms at four k-points", "program": "Our DFT code, after the semilocal runs in VASP 6.6.1, with our own scripts for the search, the relaxations and the size correction", "known_error": "As it's run here, 20 levels of single donors were 0.15 eV from measured ones on average, or 50% of their mean depth, and mostly too deep. The tests of the method as it's run here weren't blind: the calculation, and our rules for which values count, were refined after results on those cases had been seen, though nothing was fitted to them. With an earlier build of VASP, no larger supercell and the atoms held, a blind test missed our pass mark on 17 donors, whose depths were 0.19 eV from measured ones on average (79% of the mean depth)."}, "values": {"host_band_gap_eV": 1.01, "stable_charges": [1, 0], "transition_levels": [{"charges": "+1/0", "rests_on": "a hydrogen-like model with r²SCAN's band mass", "above_valence_band_eV": 1.01, "below_conduction_band_eV": 0.0, "kind": "shallow donor"}]}}}, "agreement": "The functionals r²SCAN+rVV10, HSE06 and DD-RSH-CAM agree that this defect can turn positive (a donor level), and that it is stable at a charge of +1 and 0. A level counts here however deep it is, and needn't dope the crystal. The one level that can be compared is (+1/0): r²SCAN+rVV10, HSE06 and DD-RSH-CAM make it shallow by the same hydrogen-like model, and differ by under 1% of the gap. These results aren't independent: the hybrids start from r²SCAN+rVV10's structures and spins, or from each other's, and try no other charge, and r²SCAN+rVV10 takes HSE06's band edges.", "formation_energy_from_the_elements_in_mid_gap": {"about": "The guest comes from its element at 0 K, and any atom that it replaces returns to its own, so no compound limits their chemical potentials. The Fermi level is in the middle of HSE06's gap, and each method has its own lowest charge there. The elements have r²SCAN's structures and magnetic orders in each method, but for weak moments and moves worth under 0.05 eV, and any change that r²SCAN found in a larger supercell is added in each. Unless it's noted otherwise, the r²SCAN and rev-vdW-DF2 values are VASP's, shifted by our DFT code's difference from it on single points in r²SCAN. The HSE06 value comes from the same code and supercells as its levels, with no dispersion forces. The rev-vdW-DF2 value comes from single points in VASP on r²SCAN's structures and spins, at each charge within 0.5 eV of the lowest in r²SCAN. HSE06's and rev-vdW-DF2's formation energies haven't been checked against measurements.", "r²SCAN+rVV10": {"program": "VASP, shifted towards our DFT code", "charge": 1, "energy_eV": 0.08}, "HSE06": {"program": "our DFT code", "charge": 1, "energy_eV": 0.07, "by_charge_with_fermi_level_at_valence_band_top_eV": {"+1": -0.37}}, "rev-vdW-DF2": {"program": "VASP, shifted towards our DFT code", "charge": 1, "energy_eV": 0.08}, "agreement": {"on_the_sign": "too near zero to tell", "spread_eV": 0.01}}, "explaining_quantities": {"about": "These are for the first supercell, and the charges that came out stable, except those whose energy is only an estimate. Each functional relaxes from the last one's structure, and stops once it's predicted to gain under 8 meV more (16 in r²SCAN, after its first step), so distances may be a few hundredths of an Å off its own minimum, or still the last one's. One k-point can split bonds that should be equal, by as much as 6% for a soft centre in a narrow gap, and so a splitting of that size doesn't show a real distortion. A guest's move off its site may be false too. Orbitals are Kohn–Sham ones at the supercell's one k-point, which misses the band edges, and count from that functional's own valence-band top with no correction for the cell's charge, so they aren't transition levels. The nearest atoms needn't all be bonded.", "host_band_edges_on_r²SCAN+rVV10's_structure_with_the_mean_potentials_aligned": {"r²SCAN+rVV10": {"valence_band_top_eV": 0.0, "conduction_band_bottom_eV": 0.5}, "HSE06": {"valence_band_top_eV": -0.2, "conduction_band_bottom_eV": 0.67}}, "host_static_permittivity_in_r²SCAN_principal_values": [16.3, 16.3, 16.3], "r²SCAN+rVV10": {"moments_and_shares": "within VASP's atomic spheres", "nearest_atoms_of_the_replaced_atom_Å": {"Ga": [2.64, 2.64, 2.64, 2.64]}, "by_charge": {"+1": {"no_atom_moved_in_this_functional": true, "nearest_atoms_Å": {"Ga": [2.73, 2.74, 2.75, 2.76]}, "guest_off_its_site_Å": 0.01, "largest_move_of_a_host_atom_Å": 0.11, "the_cell's_moment_μB": 0, "highest_filled_orbital": {"eV": -0.21, "percent_on_the_guest": 2}, "lowest_empty_orbital": {"eV": 1.05, "percent_on_the_guest": 8}}}}, "HSE06": {"moments_and_shares": "Hirshfeld's and Voronoi's, in our DFT code", "nearest_atoms_of_the_replaced_atom_Å": {"Ga": [2.64, 2.64, 2.64, 2.64]}, "by_charge": {"+1": {"no_atom_moved_in_this_functional": true, "nearest_atoms_Å": {"Ga": [2.73, 2.74, 2.75, 2.76]}, "guest_off_its_site_Å": 0.01, "largest_move_of_a_host_atom_Å": 0.11, "the_cell's_moment_μB": 0, "highest_filled_orbital": {"eV": -0.27, "percent_on_the_guest": 2}, "lowest_empty_orbital": {"eV": 1.47, "percent_on_the_guest": 8}}}}, "DD-RSH-CAM": {"moments_and_shares": "Hirshfeld's and Voronoi's, in our DFT code", "nearest_atoms_of_the_replaced_atom_Å": {"Ga": [2.64, 2.64, 2.64, 2.64]}, "by_charge": {"+1": {"no_atom_moved_in_this_functional": true, "nearest_atoms_Å": {"Ga": [2.73, 2.74, 2.75, 2.76]}, "guest_off_its_site_Å": 0.01, "largest_move_of_a_host_atom_Å": 0.11, "the_cell's_moment_μB": 0, "highest_filled_orbital": {"eV": -0.24, "percent_on_the_guest": 1}, "lowest_empty_orbital": {"eV": 1.46, "percent_on_the_guest": 8}}}}}, "structure": {"host": {"relaxed_in": "r²SCAN+rVV10", "relaxed_by": "our DFT code", "cell": {"a": 6.105}, "sites": [["Ga", "4a", 0, 0, 0], ["Sb", "4c", 0.25, 0.25, 0.25]], "starting_structure": "a calculated one from the Materials Project"}, "defect_in_r²SCAN+rVV10": {"supercell_vectors_Å": [[9.157, 0.0, -9.157], [0.0, 9.157, -9.157], [9.157, 9.157, 0.0]], "the_16_nearest_atoms_from_the_guest_by_charge_Å": {"+1": [["Ga", -1.58, -1.56, -1.58], ["Ga", 1.59, -1.56, 1.59], ["Ga", 1.58, 1.61, -1.58], ["Ga", -1.58, 1.61, 1.58], ["Sb", -3.05, -3.05, 0.02], ["Sb", -0.01, -3.05, 3.06], ["Sb", 3.06, -3.05, -0.02], ["Sb", 0.02, -3.05, -3.06], ["Sb", -3.06, 0.0, 3.06], ["Sb", 3.06, 0.0, -3.06], ["Sb", -3.06, 0.04, -3.07], ["Sb", -3.06, 3.08, -0.03], ["Sb", 3.07, 0.05, 3.07], ["Sb", -0.02, 3.08, -3.07], ["Sb", 0.03, 3.08, 3.06], ["Sb", 3.07, 3.08, 0.03]]}}}, "notes": {"on all the methods": ["Charges from +1 to −1 were calculated, in a supercell of 54 atoms whose images lie 12.9 Å apart. There, at one mean-value k-point, away from Γ, VASP relaxed 22 defect structures with PBEsol, and then, with r²SCAN+rVV10, the best at each charge that the defect held. A relaxation stops, often at its first step in the second functional, once it is predicted to gain under 4 meV more in the first or 8 meV in the second (16 after its first step), and that gain is counted. One that runs out of steps may have up to 50 meV left. The size correction (after Kumagai and Oba) uses a static permittivity of 16.3. Across a direct gap of only 0.53 eV that permittivity may be too large, and so the correction too small. Of the structures in PBEsol, 8 began from random distortions, at charges of +1 and 0. Where PBEsol left other forms near the best there, the lowest few were relaxed in r²SCAN+rVV10 too. Last, three in PBEsol began from the best structure of a nearby charge. That stage found no clearly lower state that is counted.", "At a charge of +1, it has 4 Ga at 2.73 to 2.76 Å, where Sb had 4 Ga at 2.64 Å.", "Only the nearest neighbours are listed, so longer bonds may be left out.", "Every value leaves out spin–orbit coupling, which in r²SCAN+rVV10 narrows the host's gap by 0.22 eV (42%).", "The host was relaxed with its symmetry kept. On a coarser k-mesh that both codes took, VASP's gap with the supercell's PAW files differs from our DFT code's in HSE06 by +0.007 eV (+0.8%), and in DD-RSH-CAM by +0.060 eV (+5.9%). The conduction-band bottom is set by our DFT code's gap, so depths below it from VASP's cells would change by as much against VASP's own.", "DD-RSH-CAM's share of exact exchange comes from the electronic permittivity in r²SCAN, and wasn't made self-consistent. Fitted to the screening in the random-phase approximation on r²SCAN's bands, its inverse range is 1.16 Å⁻¹.", "The search can still miss a lower structure. In 91 settled defects of a random sample, twelve further random starting structures at each charge that they held lowered the least energy at some Fermi level by over 0.1 eV in 11, in r²SCAN's first supercell. The median of those falls was 0.4 eV (17% of the gap), and the largest 1.9 eV. Counting unstable charges too, 27 of 424 states fell by over 0.1 eV. This record's values include no such further random structures.", "To scale any error here, 0.1 eV is 11% of this crystal's gap in HSE06. The tests and other runs of ours that the methods' notes cite mostly used earlier builds of the programs."], "on r²SCAN+rVV10": ["Aligned by the mean electrostatic potential, HSE06's valence-band top lies 0.20 eV below r²SCAN+rVV10's, and its conduction-band bottom 0.18 eV above r²SCAN+rVV10's, whose gap is 0.50 eV with the supercell's settings. Unless it is said below, a deep level stays put while those edges move, so its depth changes by that edge's shift.", "With r²SCAN+rVV10, VASP also relaxed the states that are stable or nearly so in a larger supercell, of 128 atoms whose images lie 17.3 Å apart, and corrected them likewise. That changed their energies by +0.01 eV at +1. In that cell they and the perfect crystal were last relaxed with four k-points in place of one, which by itself changed their energies by up to 0.01 eV. The results include those changes, while the structures are the first cell's. Any other charge takes the change of the nearest one that was repeated. Counting from the valence-band top, the first cell alone gave (+1/0) shallow, under 0.01 eV from the conduction-band bottom by a hydrogen-like model.", "The level (+1/0) is shallow: no deeper state of its electron was found by a search that began in PBEsol, and a hydrogen-like model with a calculated band mass of 0.056 free-electron masses binds it by under 0.01 eV.", "With the Fermi level at the valence-band top, the formation energy is 2.63 eV at a charge of −1. By these runs that charge is never stable, and in a larger cell the defect may not keep it.", "The chemical potentials rest on energies at 0 K in r²SCAN+rVV10, by our DFT code, of the elements, the host and any competing phases, each relaxed within its symmetry and searched for lower magnetic states in small cells. Those phases were picked from lists of known and predicted crystals by earlier calculations and learned potentials' estimates, so one may have been missed. Unmeasured cells that seem to be only the host with a little of the guest weren't counted.", "The formation energy depends only on the difference between the two chemical potentials, and other pairs may give the same."], "on HSE06": ["Our DFT code then relaxed the perfect cell and three of the defect's structures in HSE06, on the same lattice but without dispersion forces. The perfect cell's atoms hardly moved. The valence-band top is the perfect cell's highest level, moved by HSE06's step from its k-point to the true top, and the gap of 0.9 eV is HSE06's by our DFT code.", "At each structure's end our DFT code searched for a lower electronic state, with the net spin free. The atoms were held in that search, so it can miss a state that is lower only once they have moved. For the states that count it found none more than 0.03 eV lower.", "With r²SCAN+rVV10, VASP also relaxed the states that are stable or nearly so in a larger supercell, of 128 atoms whose images lie 17.3 Å apart, and corrected them likewise. That changed their energies by +0.01 eV at +1. In that cell they and the perfect crystal were last relaxed with four k-points in place of one, which by itself changed their energies by up to 0.01 eV. HSE06 wasn't run in that cell, and its energies at those charges are given the same changes. Any other charge takes the change of the nearest one that was repeated.", "As the Fermi level rises through the gap, the defect's charge goes from +1 to 0. (+1/0) is shallow: no deeper state of its electron was found, and a hydrogen-like model with a calculated band mass of 0.056 free-electron masses binds it by under 0.01 eV. No negative state was found to be stable in the gap (though the crossing (+1/−1) lies only 0.50 eV inside the conduction band).", "Counting from the valence-band top, the study from r²SCAN+rVV10's energies, in the same gap, has (+1/0) shallow, under 0.01 eV from the conduction-band bottom by a hydrogen-like model.", "The defect's own relaxation in HSE06 gained 0.00 eV at +1, 0.01 eV at 0 and 0.02 eV at −1.", "A shallow level's depth isn't the hybrid's own, since the model takes the mass and permittivity that the study in r²SCAN used."], "on DD-RSH-CAM": ["Our DFT code then relaxed the perfect cell and three of the defect's structures in DD-RSH-CAM, on the same lattice but without dispersion forces. The perfect cell's atoms hardly moved. The valence-band top is the perfect cell's highest level, moved by DD-RSH-CAM's step from its k-point to the true top, and the gap of 1.0 eV is DD-RSH-CAM's by our DFT code. DD-RSH-CAM's share of exact exchange falls from 100% at short range to 7% at long range, which is the inverse of the crystal's electronic permittivity, and is half way between at 0.4 Å.", "At each structure's end our DFT code searched for a lower electronic state, with the net spin free. The atoms were held in that search, so it can miss a state that is lower only once they have moved. For the states that count it found none more than 0.03 eV lower.", "With r²SCAN+rVV10, VASP also relaxed the states that are stable or nearly so in a larger supercell, of 128 atoms whose images lie 17.3 Å apart, and corrected them likewise. That changed their energies by +0.01 eV at +1. In that cell they and the perfect crystal were last relaxed with four k-points in place of one, which by itself changed their energies by up to 0.01 eV. DD-RSH-CAM wasn't run in that cell, and its energies at those charges are given the same changes. Any other charge takes the change of the nearest one that was repeated.", "As the Fermi level rises through the gap, the defect's charge goes from +1 to 0. (+1/0) is shallow: no deeper state of its electron was found, and a hydrogen-like model with a calculated band mass of 0.056 free-electron masses binds it by under 0.01 eV. No negative state was found to be stable in the gap (though the crossing (+1/−1) lies only 0.30 eV inside the conduction band).", "Counting from the valence-band top, the study from r²SCAN+rVV10's energies, in HSE06's gap of 0.9 eV, has (+1/0) shallow, under 0.01 eV from the conduction-band bottom by a hydrogen-like model.", "At a charge of −1 it can rearrange, but the best such structure that was found misses being stable by 0.60 eV where it comes nearest: it has 4 Ga at 2.66 to 2.99 Å, where Sb had 4 Ga at 2.64 Å, and lies 1.0 Å off the site.", "The defect's own relaxation in DD-RSH-CAM gained 0.00 eV at +1, 0.01 eV at 0 and 0.07 eV at −1.", "A shallow level's depth isn't the hybrid's own, since the model takes the mass and permittivity that the study in r²SCAN used."]}, "run_times": ["HSE06 single point, with a search for lower states, in our DFT code (54 atoms): 175 s on 8 vCPUs (AMD EPYC).", "HSE06 relaxation, with a search for lower states, in our DFT code, 4 runs (54 atoms): 77 to 822 s each on 8 vCPUs (AMD EPYC, Intel Xeon).", "HSE06 band edges of the host in our DFT code (2 atoms): 7 s on 16 vCPUs (AMD EPYC).", "DD-RSH-CAM single point, with a search for lower states, in our DFT code (54 atoms): 216 s on 8 vCPUs (AMD EPYC).", "DD-RSH-CAM relaxation, with a search for lower states, in our DFT code, 4 runs (54 atoms): 134 to 1,764 s each on 8 vCPUs (AMD EPYC, Intel Xeon).", "DD-RSH-CAM band edges of the host in our DFT code (2 atoms): 6 s on 16 vCPUs (AMD EPYC).", "HSE06 single point of a reference in our DFT code, 2 runs (2 to 3 atoms): 18 to 22 s each on 8 vCPUs (AMD EPYC).", "r²SCAN+rVV10 single point, with a search for lower states, in our DFT code, 2 runs (54 atoms): 44 to 45 s each on 8 vCPUs (AMD EPYC).", "r²SCAN+rVV10 single point of a reference in our DFT code, 2 runs (2 to 3 atoms): 5 to 9 s each on 8 vCPUs (Intel Xeon)."]}